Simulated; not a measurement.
{"formula": "C30H32Cl2Cu2N6O2S2", "space_group": "C2/m", "property": "electric field gradients and quadrupole couplings", "method": {"name": "r²SCAN+rVV10", "program": "dft", "known_error": "In our tests on 74 crystals, 83 quadrupole couplings of various elements lay typically 10% from the measured ones, and within 25% four times in five, though small ones can be far off."}, "notes": ["The gradients are for atoms at rest. Vzz is the tensor's principal value of largest size. A coupling is the size of eQVzz/h, for the isotope's tabulated quadrupole moment Q (Stone, IAEA, INDC(NDS)-0833, 2021). A site's number counts its element's sites in the structure's order.", "Our tests had no ²H, and no ¹⁴N in a molecule. Where water or a CH₃, NH₃ or NH₄ group turns, a measured coupling is an average, and can be far smaller.", "The remaining notes are on the crystal's structure and ground state.", "r²SCAN binds monovalent Cu in halides too weakly against divalent Cu and the metal, by 0.3 to 0.5 eV for each Cu atom in our tests against measurement. So it makes the real CuCl, CuBr and CuI unstable, and halides with less Cu too stable.", "r²SCAN+rVV10 puts Cu's and Ag's filled d levels too high, so such a compound's gap is typically 0.6 to 1.1 eV too narrow, and can close."], "caution": "Some of these results are doubtful; see the notes after them.", "values": {"sites": {"N1": {"Vzz_1e21_V_per_m2": -10.1, "asymmetry": 0.03, "isotope": "14N", "quadrupole_coupling_size_MHz": 5.01, "highest_NQR_line_MHz": 3.8}, "N2": {"Vzz_1e21_V_per_m2": -6.44, "asymmetry": 0.1, "isotope": "14N", "quadrupole_coupling_size_MHz": 3.18, "highest_NQR_line_MHz": 2.46}, "H1": {"Vzz_1e21_V_per_m2": 2.83, "asymmetry": 0.08, "isotope": "2H", "quadrupole_coupling_size_MHz": 0.196, "highest_NQR_line_MHz": 0.151}, "H2": {"Vzz_1e21_V_per_m2": 2.78, "asymmetry": 0.02, "isotope": "2H", "quadrupole_coupling_size_MHz": 0.192, "highest_NQR_line_MHz": 0.145}, "H3": {"Vzz_1e21_V_per_m2": 2.7, "asymmetry": 0.08, "isotope": "2H", "quadrupole_coupling_size_MHz": 0.187, "highest_NQR_line_MHz": 0.144}, "H4": {"Vzz_1e21_V_per_m2": 2.86, "asymmetry": 0.08, "isotope": "2H", "quadrupole_coupling_size_MHz": 0.198, "highest_NQR_line_MHz": 0.152}, "H5": {"Vzz_1e21_V_per_m2": 2.78, "asymmetry": 0.07, "isotope": "2H", "quadrupole_coupling_size_MHz": 0.192, "highest_NQR_line_MHz": 0.147}, "H6": {"Vzz_1e21_V_per_m2": 2.9, "asymmetry": 0.04, "isotope": "2H", "quadrupole_coupling_size_MHz": 0.2, "highest_NQR_line_MHz": 0.152}, "H7": {"Vzz_1e21_V_per_m2": 2.71, "asymmetry": 0.02, "isotope": "2H", "quadrupole_coupling_size_MHz": 0.187, "highest_NQR_line_MHz": 0.141}, "H8": {"Vzz_1e21_V_per_m2": 2.79, "asymmetry": 0.03, "isotope": "2H", "quadrupole_coupling_size_MHz": 0.193, "highest_NQR_line_MHz": 0.146}, "Cu": {"Vzz_1e21_V_per_m2": 6.97, "asymmetry": 0.76, "Vzz_axis": "at 84° to its shortest bond (to N)", "isotope": "63Cu", "quadrupole_coupling_size_MHz": 37.1, "highest_NQR_line_MHz": 20.3}, "C1": {"Vzz_1e21_V_per_m2": -2.96, "asymmetry": 0.33}, "C2": {"Vzz_1e21_V_per_m2": -3.13, "asymmetry": 0.34}, "C3": {"Vzz_1e21_V_per_m2": 2.61, "asymmetry": 0.82}, "C4": {"Vzz_1e21_V_per_m2": 2.5, "asymmetry": 0.27}, "C5": {"Vzz_1e21_V_per_m2": 2.49, "asymmetry": 0.24}, "C6": {"Vzz_1e21_V_per_m2": 3.08, "asymmetry": 0.83}, "C7": {"Vzz_1e21_V_per_m2": 2.69, "asymmetry": 0.15}, "C8": {"Vzz_1e21_V_per_m2": 1.74, "asymmetry": 0.1}, "O": {"Vzz_1e21_V_per_m2": 16.1, "asymmetry": 0.34, "isotope": "17O", "quadrupole_coupling_size_MHz": 9.97, "highest_NQR_line_MHz": 2.93}, "S": {"Vzz_1e21_V_per_m2": -19.4, "asymmetry": 0.2, "isotope": "33S", "quadrupole_coupling_size_MHz": 32.6, "highest_NQR_line_MHz": 16.4}, "Cl": {"Vzz_1e21_V_per_m2": -6.6, "asymmetry": 0.34, "isotope": "35Cl", "quadrupole_coupling_size_MHz": 13.0, "highest_NQR_line_MHz": 6.65}}}, "structure": {"cell": {"a": 10.526, "b": 15.077, "c": 10.632, "beta": 119.71}, "sites": [["N", "4g", 0, 0.1871, 0], ["N", "8j", 0.011, 0.3275, 0.6623], ["H", "8j", 0.1168, 0.2271, 0.4726], ["H", "8j", 0.1026, 0.0796, 0.6486], ["H", "8j", 0.1293, 0.1394, 0.2827], ["H", "8j", 0.1345, 0.3438, 1.0194], ["H", "8j", 0.1397, 0.4192, 0.8178], ["H", "8j", 0.1527, 0.0798, 0.9209], ["H", "8j", 0.1959, 0.0851, 0.5443], ["H", "8j", 0.258, 0.1507, 0.7048], ["Cu", "4h", 0, 0.3969, 0.5], ["C", "4g", 0, 0.0927, 0], ["C", "8j", 0.0032, 0.2334, 0.8874], ["C", "8j", 0.0605, 0.2497, 0.3612], ["C", "8j", 0.0676, 0.2009, 0.2549], ["C", "8j", 0.079, 0.3137, 0.913], ["C", "8j", 0.0806, 0.3574, 0.7998], ["C", "8j", 0.0841, 0.0459, 0.9546], ["C", "8j", 0.2073, 0.0882, 0.652], ["O", "4i", 0.3313, 0, 0.8997], ["S", "4i", 0.3288, 0, 0.7577], ["Cl", "4i", 0.3027, 0, 0.3897]], "relaxed_in": "r²SCAN+rVV10", "starting_structure": "a measured one from the Crystallography Open Database"}, "ground_state": {"method": "r²SCAN+rVV10", "program": "dft", "energy_above_hull_meV_per_atom": 230, "magnetic_order": "none"}, "notes_on_the_results": {"notes": ["By Löwdin's projections, Cu's d orbitals hold 9.77 electrons, and dxy + dx²−y² − (dxz + dyz)/2 − dz² is 0.00, with z along the axis of Vzz. These counts move charge from anions to cations, so they compare only between sites with like neighbours, and to about 0.03 electron. A positive imbalance makes Vzz more positive, but uneven p orbitals, which aren't counted, often outweigh it.", "Where the asymmetry is near 1, Vzz's sign and axis say little."]}, "run_times": {"this_property": ["r²SCAN+rVV10 single point with electric field gradients (76 atoms, 63 k-points): 39 s on 16 vCPUs (AMD EPYC).", "r²SCAN+rVV10 single point (76 atoms, 63 k-points): 59 s on 16 vCPUs (AMD EPYC).", "Together these used 26 vCPU-minutes."]}}